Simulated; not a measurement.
{"formula": "GeAs2O7", "space_group": "P-1", "property": "Seebeck coefficient against doping and temperature", "of": {"carriers": "electrons"}, "method": {"name": "Boltzmann equation at a constant relaxation time, on HSE06's bands with spin–orbit coupling, as our own script fitted them to its levels and r²SCAN's", "program": "The DFT code and BoltzTraP2 26.3.1", "known_error": "In our only tests with gaps over 1 eV in r²SCAN, on three oxides and TiCoSb, whose gaps reach 2.2 eV, it fell short of all 14 measured coefficients, typically by a third."}, "notes": ["BoltzTraP2 interpolated the bands from 243 k-points that symmetry leaves distinct, and misses further points near the edges by about 1 meV.", "Each mass is that of one parabolic band with as many electrons and the same conductivity or Seebeck coefficient.", "The values without an axis are for grains of all orientations side by side. In so low a symmetry the axes are the conductivity's principal ones, which are found anew at each doping and temperature.", "While one sign of carrier conducts, the coefficient depends on how the relaxation time changes with energy, and not on its length. The second set of values has scattering in proportion to the density of states, which in doped crystals missed measurements by more, nearly always falling short, and sometimes had the wrong sign.", "The highest power factor is sought among the dopings of 10¹⁷ to 10²¹ per cm³ that give the coefficient the carriers' own sign, and leave the Fermi level within 0.5 eV of the gap.", "Doping only moves the Fermi level in the static crystal's bands, which is crude at 10²¹ per cm³. Phonon drag and polarons are left out, and whether the crystal can be so doped or so heated isn't calculated.", "The remaining notes are on the crystal's structure and ground state.", "The gap in r²SCAN is typically 20 to 30% too narrow, by our tests."], "caution": "Some of these results are doubtful; see the notes after them.", "values": {"net_doping_per_cm3": [1e+18, 1e+19, 1e+20, 1e+21], "seebeck_coefficient_microvolt_per_K": {"300 K": [-387, -198, -61, null], "600 K": [-477, -282, -113, null], "900 K": [-531, -334, -153, null]}, "seebeck_coefficient_with_scattering_by_density_of_states_microvolt_per_K": {"300 K": [-338, -156, -38, null], "600 K": [-428, -235, -77, null], "900 K": [-480, -285, -110, null]}, "seebeck_coefficient_by_axis_microvolt_per_K": {"best conducting": {"300 K": [-387, -198, -61, null], "600 K": [-477, -282, -113, null], "900 K": [-531, -334, -153, null]}, "second": {"300 K": [-387, -198, -61, null], "600 K": [-477, -282, -113, null], "900 K": [-531, -335, -154, null]}, "third": {"300 K": [-387, -198, -61, null], "600 K": [-477, -282, -113, null], "900 K": [-531, -334, -153, null]}}, "conductivity_over_relaxation_time_1e18_per_ohm_m_s": {"300 K": [0.063, 0.63, 6.0, null], "600 K": [0.061, 0.61, 5.9, null], "900 K": [0.06, 0.59, 5.7, null]}, "conductivity_over_relaxation_time_by_axis_1e18_per_ohm_m_s": {"best conducting": {"300 K": [0.067, 0.67, 6.3, null], "600 K": [0.065, 0.65, 6.2, null], "900 K": [0.063, 0.63, 6.1, null]}, "second": {"300 K": [0.064, 0.63, 6.0, null], "600 K": [0.062, 0.62, 5.9, null], "900 K": [0.06, 0.6, 5.8, null]}, "third": {"300 K": [0.059, 0.59, 5.6, null], "600 K": [0.057, 0.57, 5.5, null], "900 K": [0.056, 0.55, 5.4, null]}}, "fermi_level_above_the_conduction_band_bottom_eV": {"300 K": [-0.05, 0.02, 0.17, null], "600 K": [-0.16, -0.03, 0.16, null], "900 K": [-0.29, -0.1, 0.13, null]}, "conductivity_mass_in_electron_masses": {"300 K": [0.44, 0.45, 0.47, null], "600 K": [0.46, 0.46, 0.48, null], "900 K": [0.47, 0.47, 0.49, null]}, "seebeck_mass_in_electron_masses": {"300 K": [0.44, 0.44, 0.45, null], "600 K": [0.44, 0.44, 0.45, null], "900 K": [0.45, 0.45, 0.45, null]}, "highest_power_factor_over_relaxation_time_1e10_W_per_m_K2_s": {"300 K": 2.7, "600 K": 7.6, "900 K": 14}, "doping_at_that_power_factor_per_cm3": {"300 K": 3e+19, "600 K": 7e+19, "900 K": 1e+20}, "seebeck_coefficient_at_that_power_factor_microvolt_per_K": {"300 K": -130, "600 K": -134, "900 K": -136}, "gap_of_these_bands_eV": 4.75}, "structure": {"cell": {"a": 4.831, "b": 7.012, "c": 7.926, "alpha": 90.84, "beta": 92.68, "gamma": 104.26}, "sites": [["Ge", "1a", 0, 0, 0], ["Ge", "1h", 0.5, 0.5, 0.5], ["As", "2i", 0.0267, 0.6346, 0.2589], ["As", "2i", 0.3987, 0.7642, 0.8084], ["O", "2i", 0.1426, 0.8384, 0.1498], ["O", "2i", 0.1501, 0.3387, 0.5699], ["O", "2i", 0.1949, 0.5398, 0.8786], ["O", "2i", 0.2091, 0.9326, 0.822], ["O", "2i", 0.311, 0.2088, 0.0619], ["O", "2i", 0.3205, 0.5535, 0.2997], ["O", "2i", 0.4425, 0.7309, 0.6022]], "relaxed_in": "r²SCAN", "starting_structure": "a guess, made by putting other elements into another crystal's structure, and relaxing or resizing it with learned potentials"}, "ground_state": {"method": "r²SCAN", "program": "dft", "energy_above_hull_meV_per_atom": 0, "magnetic_order": "none"}, "notes_on_the_results": {"notes": ["The bands are r²SCAN's, corrected by a fit to HSE06's own levels at 40 k-points. Near the edges the fit misses a point that is left out of it by about 2 meV, on average.", "The bands have a gap of 4.75 eV, against a gap of 3.50 eV in r²SCAN with spin–orbit coupling.", "Within 0.3 eV of their bottom, the conduction bands have minima at Γ (one valley).", "A null Seebeck coefficient at one doping is where the Fermi level would lie over 0.5 eV beyond the gap, which wasn't calculated."]}, "run_times": {"this_property": ["r²SCAN+SOC single point with band energies, 6 runs (20 atoms, 40 k-points): from 17 s (bands at 10 k-points) to 49 s (bands at 82 k-points) on 16 vCPUs, summing to 3.1 min.", "Gaussian-process model of a hybrid's correction to the bands, 3 runs: 2 s each on 4 vCPUs (Intel Xeon), summing to 6 s.", "HSE06+SOC single point with band energies, 3 runs (20 atoms, 18 k-points, light settings): from 73 s (bands at 12 k-points) to 89 s (bands at 9 k-points) on 32 vCPUs (AMD EPYC), summing to 4.1 min.", "BoltzTraP2, band interpolation and Boltzmann transport (20 atoms, 13 bands, 243 irreducible k-points): 6 s on 4 vCPUs (Intel Xeon).", "BoltzTraP2, band interpolation and search for valleys (20 atoms, 13 bands, 243 irreducible k-points): 3 s on 4 vCPUs (Intel Xeon).", "Together these used 3.0 vCPU-hours."]}}